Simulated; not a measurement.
{"material": "amorphous C₄₂Si₂₅N₁₇H₁₆ at 2.032 g/cm³", "family": "covalent amorphous films", "design": {"base": "C", "second": "H", "second_percent": 16, "third": "Si", "third_percent": 25, "fourth": "N", "fourth_percent": 17, "packing": 73}, "nominal_atomic_percent": {"C": 42.0, "H": 16.0, "N": 17.0, "Si": 25.0}, "method": "Learned potentials (NEPs) cooled 6 melts of about 114 atoms (starting temperature 3200 to 4000 K) at 7.1 to 8.8 K/ps, at the design's density. Of several coolings of each, the amorphous one of lowest energy was annealed by the learned potential PET-MAD. The amorphous ones were 5 from NEP89. r²SCAN+rVV10 then relaxed each glass's atoms at 0 K. Springs hindered gas molecules from forming while it was hot, and where there is Si they also hinder any O from bonding to C or H. The density is an input. So fast a quench leaves far more dangling bonds than a real film has, and the composition may really crystallise or unmix. VASP then calculated the cells in r²SCAN+rVV10 at one k-point, without spin. A cell counts as relaxed if no force is over 0.15 eV/Å. A learned potential proposes how the ions follow a strain or a field, and directions in which it slides are pinned. That can leave one cell's modulus a fifth too high. The moduli are Voigt's averages, an upper bound. Neighbours are counted within 0.4 Å of the sum of their covalent radii but not across four-membered rings, and their means are over the atoms other than hydrogen. The mean bond length averages each kind of bond's median, and leaves out bonds to hydrogen. The formation energy is from the elements' crystals and molecules, whose runs had their own cutoff and k-meshes, with no correction. The electrons' responses are plain r²SCAN's. The spectrum is of independent electrons on a finer mesh, with the empty bands raised by HSE06's shift. The index is at 633 nm, from ε∞ in a finite field, with that spectrum's dispersion. A defect's absorption can pull a cell's index below √ε∞.", "check_against_measurements": {"summary": "Against measurements on deposited films, at their measured densities, this method's mean error, and its root-mean-square error in a change, were: Young's modulus 15% high and 31% (9 cases, and 4 with no value); index 31% high and 76% (10 cases, and 7 with no value); dielectric constant κ 4% low and 23% (13 cases, and 1 with no value). Over amorphous materials of all sorts, they were 1% high and 2% for 50 bond lengths, and 1% high and 13% for 53 coordination numbers. The index did no better than predicting no change. No formation energy or thermal conductivity was compared.", "properties": {"Young's modulus": {"bar": "missed, with an error in a change of 31%, against a bar of 22% and 143% for predicting no change", "least_change_taken_as_resolved": "37%"}, "dielectric constant κ": {"bar": "missed, with an error in a change of 23%, against a bar of 15% and 40% for predicting no change", "least_change_taken_as_resolved": "27%"}, "mean bond length": {"bar": "missed, with an error in a change of 2.7% among films, against a bar of 2% and 22% for predicting no change", "least_change_taken_as_resolved": "4%"}, "mean coordination number": {"bar": "missed, with an error in a change of 13% (15% among films), against a bar of 10% and 69% for predicting no change", "least_change_taken_as_resolved": "17%"}}, "failed": {"refractive index": "an error in a change of 76%, against a bar of 3.5% and 18% for predicting no change"}}, "caution": "Some of these results are doubtful; see the notes after them.", "density_g_per_cm3": {"mean": 2.032, "standard_error": 0.0, "cells": 5}, "youngs_modulus_gpa": {"mean": 123.924, "standard_error": 3.82, "cells": 5}, "mean_coordination": {"mean": 3.341, "standard_error": 0.009, "cells": 5}, "mean_bond_length_angstrom": {"mean": 1.713, "standard_error": 0.001, "cells": 5}, "formation_energy_ev_per_atom": {"mean": -0.029, "standard_error": 0.01, "cells": 5}, "pressure_gpa": {"mean": -2.98, "standard_error": 0.581, "cells": 5}, "reuss_lower_bound_on_youngs_modulus_gpa": 112.711, "neighbours": {"C": {"C": {"number": 1.741, "median_distance_angstrom": 1.422}, "H": {"number": 0.301, "median_distance_angstrom": 1.094}, "N": {"number": 0.029, "median_distance_angstrom": 1.334}, "Si": {"number": 1.067, "median_distance_angstrom": 1.882}}, "H": {"C": {"number": 0.791, "median_distance_angstrom": 1.094}, "N": {"number": 0.066, "median_distance_angstrom": 1.018}, "Si": {"number": 0.143, "median_distance_angstrom": 1.484}}, "N": {"C": {"number": 0.072, "median_distance_angstrom": 1.334}, "H": {"number": 0.062, "median_distance_angstrom": 1.018}, "Si": {"number": 2.794, "median_distance_angstrom": 1.757}}, "Si": {"C": {"number": 1.796, "median_distance_angstrom": 1.882}, "H": {"number": 0.092, "median_distance_angstrom": 1.484}, "N": {"number": 1.908, "median_distance_angstrom": 1.757}, "Si": {"number": 0.169, "median_distance_angstrom": 2.413}}}, "notes_on_the_results": {"remarks": ["1 of the 6 melts ended with crystallites or stacked layers, and is left out.", "Cell 1 gave no response to a field. Its ε∞ was very uneven or far too large, as a level in the gap can make it, and is left out.", "Cell 2 gave no response to a field. Its gap in r²SCAN is under 0.25 eV, which is too narrow for a finite field.", "Cell 3 gave no response to a field. Its gap in r²SCAN is under 0.25 eV, which is too narrow for a finite field.", "HSE06's highest filled and lowest empty levels at Γ, which may be a defect's, lie 0.94, 0.19, 0.21 eV apart in the cells. It puts the six levels on each side of the gap 0.62 eV further apart, on average, than r²SCAN does."]}, "run_times": ["melt and quenches on learned NEPs in LAMMPS, and an anneal on PET-MAD-S 1.6, 6 runs (111 to 115 atoms): 4,076 to 6,264 s each on 4 vCPUs (AMD EPYC).", "r²SCAN+rVV10 relaxation in VASP, 5 runs (111 to 115 atoms): 463 to 4,294 s each on 16 vCPUs (AMD EPYC, Intel Xeon).", "r²SCAN response to a field in VASP (115 atoms): 2,177 s on 16 vCPUs (AMD EPYC).", "r²SCAN response to a field in VASP (again, by damped steps, as the Born charges had missed their sum rule) (115 atoms): 7,259 s on 16 vCPUs (AMD EPYC).", "r²SCAN+rVV10 force constants in VASP (115 atoms): 1,014 s on 16 vCPUs (AMD EPYC).", "r²SCAN+rVV10 elastic constants in VASP, 5 runs (111 to 115 atoms): 830 to 2,293 s each on 16 vCPUs (AMD EPYC, Intel Xeon).", "HSE06 levels in VASP, 3 runs (111 to 115 atoms): 82 to 1,108 s each on 16 vCPUs (AMD EPYC, Intel Xeon).", "r²SCAN optical spectrum in VASP, 3 runs (111 to 115 atoms): 436 to 641 s each on 16 vCPUs (AMD EPYC).", "r²SCAN response to a field in VASP, with no result, 2 runs: 90 to 114 s each on 16 vCPUs (AMD EPYC)."]}